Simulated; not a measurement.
{"material": "amorphous SiO₂/largely crystalline HfO₂ with an oxide layer of 50% Al and 50% Na", "family": "dipole layers between amorphous silica and largely crystalline hafnia", "design": {"dopant": "Na", "codopant": "Al", "share": 50}, "added_cations_1e14_per_cm2": {"Al": 3.63, "Na": 3.63}, "method": "Learned potentials made this structure. NEP89 quenched the two films, and PET-MAD relaxed them, and then, with every mass set to 25 u, melted the middle of the stack at 5000 K, held it at 3200 K for 4.5 ps, cooled it to 1400 K in 9 ps and then to 100 K, and relaxed it. r²SCAN at 500 eV (PAW, Γ point, dipole correction) then relaxed it for up to 12 steps, towards 0.12 eV/Å. Atoms tagged 0 stayed where the potentials put them, and those tagged 2 moved as one body. The undoped stacks' and crystalline oxides' values were calculated beforehand in the DFT code, with the same PAW files. A threshold shift is the vacuum step of a blank, which is the same stack with a layer of HfO₂, less this stack's.", "check_against_measurements": "This method missed its check: for six elements, differences between mean shifts were 0.32 V off, where 0.25 was allowed and predicting no change gives 0.44. That supports a large change's direction, and not its size. The other quantities are unchecked. Measured with Al alone, in other stacks: +40 mV for each 10¹⁴/cm² (Suarez-Segovia et al., IEEE Electron Device Letters), and +0.12 V for 0.56 nm of its oxide (Zheng et al., IEEE Transactions on Electron Devices, 2022). No measured shift was compared for Na.", "limits": "There is no silicon channel, gate metal or fixed charge, and the layer was put at the interface by hand. The potentials have no explicit long-range electrostatics. PET-MAD's energies favour large dipoles more than r²SCAN's do, so it probably exaggerates differences between layers. The slab's free faces can set its gap. The melt's height is fixed by an assumed volume for each oxide, which the added thickness mostly repeats.", "note": "This is one small glass. Its step scatters from glass to glass by 0.6 to 1.2 V, depending on the layer, so only the mean of many is a prediction. A state's shares are as the DFT code divides it among the atoms, and another division would give other shares.", "zero_of_the_shifts": "The blank only adds HfO₂ to HfO₂, which should shift nothing, yet its vacuum step lies 0.26 ± 0.05 V from that of the stack with no layer, for an unknown cause. So the zero of these shifts is unsure by about that much, and those from the blank were mostly more negative than the measured ones.", "threshold_shift_of_all_cells_V": {"mean": -0.811, "standard_error": 0.077, "cells": 125, "mean_from_the_stack_with_no_layer": -0.545}, "r2SCAN": {"vacuum_step_hafnia_less_silica_eV": 0.98, "slab_gap_eV": 2.984, "highest_filled_state_shares": {"O": 0.95, "Si": 0.0, "Hf": 0.04, "Na": 0.0, "Al": 0.0}, "lowest_empty_state_shares": {"O": 0.66, "Si": 0.29, "Hf": 0.0, "Na": 0.05, "Al": 0.0}, "threshold_shift_V": -2.983, "largest_force_left_eV_per_angstrom": 0.057, "dopants": {"Al": {"effective_coordination_number": 4.62, "oxygen_bond_angstrom": 1.821, "share_of_its_oxygens_on_Si": 0.41, "share_of_its_oxygens_on_Hf": 0.71}, "Na": {"effective_coordination_number": 3.99, "oxygen_bond_angstrom": 2.454, "share_of_its_oxygens_on_Si": 0.75, "share_of_its_oxygens_on_Hf": 0.5}}, "Si_O_Si_bridges": 41, "oxygens_on_one_Si": 14, "O_O_bonds": 0}, "structure_from_the_learned_potentials": {"cell_angstrom": [10.5, 10.5, 29.0], "elements": "O O Si O Si Si Si O O O O Si O O O O O O O Si O Si O Si O Si Si O O Si O Si O O O O O Si O O Si O Si Si O O Si O O O O Si Si O O O Si O Si O O O O O O O O Si O Si Si O Hf O O Hf O Hf O O Hf O Hf O O O O O Hf Hf O O Hf O O O O Hf O O Hf O O O O O O O Hf Hf O O O O Hf O Hf O Hf Hf O O Hf Hf Hf O O Hf O O Hf O Hf O O O O Hf O Hf O O O O O Na Al Al O O O O Al O O Na Na Na Al O", "tags": "0111000110110110100101010110110110111100010001011111101100011000100111012211111112222121122112112121121111221221212222211222112122222111221121211111111111111111", "positions_angstrom": [[1.367, 3.552, 9.326], [0.687, 3.636, 11.759], [6.688, 5.135, 9.858], [1.637, 1.482, 13.79], [2.68, 0.043, 7.531], [1.785, 3.06, 7.83], [7.221, 2.867, 6.215], [4.781, 8.402, 13.437], [8.556, 7.832, 10.788], [1.906, 1.447, 7.763], [6.857, 9.27, 12.096], [3.462, 8.766, 12.566], [5.672, 4.278, 8.918], [0.802, 7.748, 15.471], [3.225, 1.412, 18.082], [3.459, 10.0, 8.877], [2.45, 1.89, 11.265], [0.466, 3.497, 6.905], [2.461, 7.602, 8.857], [0.024, 10.447, 10.62], [6.526, 1.433, 5.814], [0.608, 8.274, 13.94], [8.234, 2.994, 7.567], [7.823, 9.304, 10.805], [9.153, 5.465, 6.837], [5.469, 4.725, 14.887], [7.495, 8.704, 16.47], [6.089, 9.77, 7.048], [9.003, 10.356, 11.142], [6.121, 9.357, 13.596], [8.081, 5.749, 9.156], [8.901, 6.86, 12.076], [0.141, 1.468, 10.072], [5.876, 3.805, 6.428], [0.976, 10.337, 11.897], [9.569, 5.451, 11.588], [5.832, 6.274, 10.742], [1.148, 2.604, 10.628], [10.291, 7.312, 8.15], [7.688, 7.738, 7.625], [4.943, 3.433, 7.739], [10.032, 1.875, 15.363], [8.811, 6.591, 7.958], [9.366, 3.856, 6.685], [3.839, 0.305, 6.383], [3.648, 8.315, 11.009], [5.399, 0.698, 6.78], [10.184, 4.681, 14.125], [7.506, 6.494, 12.817], [4.883, 3.169, 15.11], [2.111, 8.142, 13.216], [9.895, 4.166, 12.61], [6.319, 5.561, 12.177], [5.242, 8.067, 8.838], [6.996, 4.325, 11.265], [5.209, 5.202, 13.292], [3.756, 8.474, 9.409], [8.5, 3.417, 5.295], [6.584, 8.789, 8.215], [3.433, 10.38, 12.617], [8.835, 3.0, 12.887], [1.533, 9.385, 7.235], [3.312, 3.668, 7.528], [7.314, 9.8, 9.264], [5.87, 0.419, 13.748], [0.505, 9.265, 9.627], [5.182, 1.82, 7.97], [1.115, 1.545, 15.35], [4.668, 0.947, 16.232], [2.153, 0.808, 12.462], [1.046, 8.33, 8.413], [10.077, 7.509, 12.938], [8.561, 9.792, 22.17], [5.063, 0.728, 23.698], [4.824, 5.684, 16.012], [1.571, 0.235, 18.434], [7.502, 1.8, 15.339], [4.85, 5.43, 18.104], [0.292, 9.182, 17.912], [5.159, 9.566, 20.007], [10.367, 2.879, 19.543], [10.308, 5.66, 21.889], [1.556, 4.541, 22.174], [3.311, 0.404, 21.886], [3.309, 5.652, 21.879], [10.406, 6.651, 18.183], [10.311, 0.409, 21.878], [6.614, 1.596, 17.901], [8.633, 3.484, 14.957], [6.81, 7.128, 23.271], [1.558, 0.726, 23.699], [2.047, 2.727, 15.932], [5.006, 0.304, 18.288], [1.556, 3.168, 23.648], [1.566, 1.76, 19.909], [10.468, 1.44, 18.01], [5.055, 3.17, 23.652], [8.738, 5.455, 18.233], [3.308, 3.126, 21.692], [8.54, 9.46, 20.0], [6.752, 3.002, 19.505], [8.558, 5.98, 23.705], [2.892, 6.323, 18.179], [1.461, 7.054, 20.072], [8.367, 6.941, 19.645], [1.759, 4.337, 20.065], [10.309, 8.383, 21.692], [6.809, 8.381, 21.688], [6.886, 8.306, 19.56], [10.31, 7.13, 23.277], [5.06, 5.978, 23.694], [5.152, 7.094, 19.265], [10.311, 3.133, 21.691], [3.805, 3.734, 17.766], [3.31, 7.125, 23.267], [3.31, 8.378, 21.683], [10.311, 1.876, 23.272], [6.811, 0.409, 21.881], [6.811, 1.874, 23.276], [3.317, 2.875, 19.635], [8.516, 1.951, 19.349], [8.561, 0.727, 23.698], [1.56, 9.792, 22.17], [3.31, 1.875, 23.276], [10.222, 8.154, 19.559], [4.913, 4.337, 20.026], [8.559, 8.422, 23.644], [3.237, 7.997, 19.579], [5.059, 8.42, 23.641], [8.562, 3.168, 23.646], [5.059, 4.537, 22.173], [6.811, 5.656, 21.882], [8.56, 4.544, 22.176], [1.559, 9.536, 20.076], [7.867, 7.236, 17.01], [8.652, 4.329, 19.992], [1.562, 8.42, 23.643], [5.061, 9.791, 22.17], [5.059, 1.763, 19.8], [8.567, 1.489, 17.249], [1.562, 5.979, 23.7], [1.374, 0.151, 16.177], [6.805, 3.13, 21.695], [8.711, 3.559, 16.973], [6.44, 9.284, 17.638], [1.055, 4.887, 15.97], [0.037, 9.346, 16.142], [3.667, 2.448, 16.532], [6.722, 4.652, 18.223], [10.381, 9.662, 14.302], [3.31, 9.338, 18.086], [7.068, 4.652, 14.919], [1.32, 5.683, 18.908], [0.198, 4.354, 18.202], [8.733, 9.834, 16.492], [1.092, 5.71, 10.388], [3.071, 7.808, 16.22], [8.87, 0.683, 13.56], [5.799, 1.553, 15.055], [6.903, 8.773, 14.911]]}, "structure_after_r2SCAN": {"cell_angstrom": [10.5, 10.5, 29.0], "elements": "O O Si O Si Si Si O O O O Si O O O O O O O Si O Si O Si O Si Si O O Si O Si O O O O O Si O O Si O Si Si O O Si O O O O Si Si O O O Si O Si O O O O O O O O Si O Si Si O Hf O O Hf O Hf O O Hf O Hf O O O O O Hf Hf O O Hf O O O O Hf O O Hf O O O O O O O Hf Hf O O O O Hf O Hf O Hf Hf O O Hf Hf Hf O O Hf O O Hf O Hf O O O O Hf O Hf O O O O O Na Al Al O O O O Al O O Na Na Na Al O", "tags": "0111000110110110100101010110110110111100010001011111101100011000100111012211111112222121122112112121121111221221212222211222112122222111221121211111111111111111", "positions_angstrom": [[1.367, 3.552, 9.326], [0.981, 3.716, 11.776], [6.716, 5.122, 9.852], [1.895, 1.572, 13.646], [2.68, 0.043, 7.531], [1.785, 3.06, 7.83], [7.221, 2.867, 6.215], [4.946, 8.505, 13.46], [8.682, 7.876, 10.693], [1.906, 1.447, 7.763], [6.918, 9.268, 12.017], [3.642, 8.791, 12.546], [5.672, 4.278, 8.918], [1.011, 7.834, 15.4], [3.565, 1.614, 17.97], [3.459, 10.0, 8.877], [2.606, 1.878, 11.107], [0.466, 3.497, 6.905], [2.461, 7.602, 8.857], [0.108, 10.465, 10.64], [6.526, 1.433, 5.814], [0.787, 8.328, 13.872], [8.234, 2.994, 7.567], [7.911, 9.323, 10.768], [9.153, 5.465, 6.837], [5.728, 4.876, 14.822], [7.828, 8.856, 16.341], [6.089, 9.77, 7.048], [9.085, 10.371, 11.147], [6.292, 9.476, 13.545], [8.081, 5.749, 9.156], [9.107, 6.91, 11.961], [0.196, 1.508, 10.142], [5.876, 3.805, 6.428], [1.163, 10.336, 11.827], [9.819, 5.526, 11.457], [5.915, 6.292, 10.721], [1.257, 2.626, 10.636], [10.291, 7.312, 8.15], [7.688, 7.738, 7.625], [4.943, 3.433, 7.739], [10.335, 2.026, 15.229], [8.811, 6.591, 7.958], [9.366, 3.856, 6.685], [3.839, 0.305, 6.383], [3.734, 8.259, 10.998], [5.399, 0.698, 6.78], [10.42, 4.844, 14.009], [7.723, 6.527, 12.704], [5.167, 3.32, 15.025], [2.293, 8.152, 13.159], [10.135, 4.273, 12.523], [6.488, 5.62, 12.147], [5.242, 8.067, 8.838], [7.08, 4.333, 11.246], [5.357, 5.345, 13.251], [3.756, 8.474, 9.409], [8.5, 3.417, 5.295], [6.584, 8.789, 8.215], [3.633, 10.401, 12.475], [9.088, 3.1, 12.765], [1.533, 9.385, 7.235], [3.312, 3.668, 7.528], [7.314, 9.8, 9.264], [6.084, 0.552, 13.633], [0.505, 9.265, 9.627], [5.182, 1.82, 7.97], [1.415, 1.684, 15.221], [4.979, 1.104, 16.123], [2.352, 0.828, 12.342], [1.046, 8.33, 8.413], [10.261, 7.607, 12.821], [8.93, 10.046, 22.035], [5.432, 0.981, 23.562], [5.144, 5.874, 15.926], [1.911, 0.438, 18.311], [7.792, 1.94, 15.206], [5.189, 5.639, 18.028], [0.614, 9.385, 17.801], [5.509, 9.804, 19.876], [10.732, 3.115, 19.409], [10.677, 5.914, 21.754], [1.925, 4.795, 22.039], [3.68, 0.658, 21.751], [3.678, 5.905, 21.744], [10.747, 6.858, 18.088], [10.68, 0.663, 21.743], [6.965, 1.781, 17.783], [8.894, 3.623, 14.854], [7.179, 7.381, 23.136], [1.927, 0.98, 23.564], [2.376, 2.855, 15.766], [5.351, 0.507, 18.178], [1.925, 3.422, 23.514], [1.913, 1.977, 19.776], [10.819, 1.659, 17.873], [5.424, 3.423, 23.517], [9.082, 5.667, 18.067], [3.677, 3.379, 21.557], [8.897, 9.69, 19.858], [7.102, 3.219, 19.381], [8.926, 6.234, 23.57], [3.244, 6.545, 18.059], [1.812, 7.272, 19.95], [8.672, 7.174, 19.444], [2.102, 4.564, 19.919], [10.678, 8.636, 21.557], [7.178, 8.635, 21.553], [7.223, 8.543, 19.479], [10.679, 7.384, 23.142], [5.429, 6.232, 23.559], [5.502, 7.317, 19.153], [10.68, 3.387, 21.556], [4.127, 3.938, 17.636], [3.68, 7.378, 23.132], [3.679, 8.631, 21.548], [10.68, 2.13, 23.137], [7.18, 0.662, 21.746], [7.18, 2.128, 23.141], [3.656, 3.088, 19.516], [8.873, 2.172, 19.218], [8.93, 0.98, 23.563], [1.929, 10.045, 22.035], [3.679, 2.128, 23.142], [10.556, 8.36, 19.45], [5.268, 4.565, 19.88], [8.928, 8.675, 23.509], [3.577, 8.218, 19.463], [5.428, 8.673, 23.506], [8.931, 3.422, 23.511], [5.428, 4.79, 22.038], [7.18, 5.91, 21.747], [8.929, 4.797, 22.041], [1.925, 9.761, 19.941], [8.284, 7.377, 16.745], [9.023, 4.566, 19.831], [1.931, 8.674, 23.508], [5.43, 10.044, 22.035], [5.406, 1.991, 19.668], [8.913, 1.652, 17.162], [1.931, 6.233, 23.565], [1.681, 0.287, 16.03], [7.174, 3.383, 21.56], [9.041, 3.73, 16.831], [6.788, 9.422, 17.513], [1.374, 4.992, 15.857], [0.329, 9.489, 16.048], [3.982, 2.62, 16.436], [7.067, 4.853, 18.074], [10.625, 9.748, 14.201], [3.657, 9.543, 17.951], [7.324, 4.779, 14.742], [1.668, 5.908, 18.772], [0.571, 4.557, 18.028], [9.042, 10.014, 16.362], [1.68, 5.814, 10.766], [3.333, 7.989, 16.157], [9.067, 0.77, 13.57], [6.087, 1.703, 14.942], [7.172, 8.945, 14.803]]}, "run_times": ["melt and quench of 2 cells with the learned potential PET-MAD, 64 runs (160 atoms): 2,497 to 6,176 s each on 4 vCPUs (AMD EPYC, Intel Xeon).", "r²SCAN relaxation, 125 runs (160 atoms): 102 to 936 s each on 16 vCPUs (AMD EPYC, Intel Xeon).", "HSE06 single point, 4 runs (160 atoms): 386 to 855 s each on 16 vCPUs (AMD EPYC, Intel Xeon)."]}